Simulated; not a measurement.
{"series": "Guests put into the same voids of amorphous WSi₂, in which only the guest changes", "guest": "Zr", "host": "amorphous WSi₂", "what": "One extra Zr atom, put in turn into each cell's roomiest void and the roomiest that lies 4.5 Å or more from that, and the lowest way that was found out of the place in which it comes to rest. That can be the site of a host atom, which it has pushed away. These are single hops, often uphill or with neighbours moving too, and not a path across the film.", "method": "Plane-wave PAW DFT in our DFT code, in neutral cells at the host's own lattice, with a Gaussian smearing of 0.1 eV and no vibrational terms. r²SCAN relaxed the atoms to about 0.025 eV/Å, and ran climbing-image elastic bands to 0.06, at the one k-point (¼, ¼, ¼) and without the program's default test that a top has only one unstable direction. Its energies are single points with a search for lower electronic states, on a shifted 2×2×2 mesh, with a smooth cutoff centred on 510 eV, and are extrapolated to no smearing. PBEsol and RPBE have the same structures, scaled to the host's volume in that functional, with no relaxation or search of their own, so a very low barrier can come out negative. They start from r²SCAN's state, or for a foreign guest from V to Ni afresh, with a moment on it.", "search": "The learned potential PET-MAD-S 1.6 let the guest fall, up to six times, to any lower state that it found within 2 Å or behind a barrier under 0.3 eV. It then pulled it in up to 16 directions until it rested in a well 2 Å or more away, and relaxed up to six of those paths. r²SCAN ran up to four of the lowest. From r²SCAN's start, another learned potential then made bands to up to 32 points around the guest, and r²SCAN ran up to three of the lowest. Where r²SCAN met a lower start, both searches proposed again from there, for up to six rounds in all. r²SCAN's lowest band from the last start that moves the guest 1.8 Å or more is given, with any that ends in a well preferred. In 2 of the voids a like guest's result pointed to a much lower path or site, so its path, or its whole structure with this guest in its place, was tried too, with more rounds from any lower start. ", "definitions": "The solution energy is the cell's with the guest, less the host's and that of an atom of the guest's element. Where the host relaxed to a lower state once the guest was taken out, that state is the reference (host_settled_by_eV). The barrier is the path's top over its start, and the top over the element is the sum of those two. Any settling of the glass along the path counts in its top and end. Where the guest's resting place includes the chief moves of a still lower state, which the same cell reached once a guest was taken out in another run, that one is the reference (host_settled_in_another_run_by_eV). An element's reference is its crystal, relaxed in each functional: hexagonal close-packed Zr. A rate is (kT/h) exp(−barrier/kT), with that prefactor assumed, for a guest that is already at the start. It ignores the hop back, and so is no rate of diffusion. Neighbours lie within 0.45 Å of the sum of the two covalent radii. Charges and volumes are Bader's, and are null where the program warned of unstable basins at or beside the guest, and for Be, whose charges proved erratic. Moments are Hirshfeld's, and in a host that is otherwise no magnet a small one on the cell alone may be an artefact. atoms_near lists those within 3.6 Å of the guest, by their x, y and z from it in Å. band is at the one k-point, and gives each image's distance of the guest from its start in Å, and its energy in eV. Of the other bands, an unfinished one was usually stopped as too high, so its top is no saddle, and one to no well ends under 0.05 eV below its top. band's_warnings are the program's own codes. estimated_change_at_a_relaxed_volume_eV comes from the pressures and the bulk modulus, and isn't included in any value.", "lab_check": "This missed its check. It rests on three loose measurements of Cu's activation energy, with a mark of 25% on average. The last probably includes the energy of solution, and our mean top over the element is 58% under it. We found no value that we could use for amorphous Ta–N, Ta–Si–N, Ti–Si–N, W–N or a carbide. In 32 scored cases in metallic glasses the same barrier was on average 53% off, and too low in all. So these single hops' barriers and rates shouldn't be taken for those of long-range diffusion. No solution energy was checked.", "known_errors": "Sites differ, so in nitrides and carbides a case's mean solution energy has a standard error of about 0.24 eV (34% of its typical size), and its mean barrier one of 0.23 eV (18%). In other hosts those are 0.16 eV (26%) and 0.18 eV (16%). A missed path leaves a barrier too high, and a missed site leaves a solution energy too high and usually its barrier too low. A settling of the glass that no run exposed counts as binding, and leaves a solution energy too low. The later rounds of the search lowered the first round's top by over 0.1 eV in 161 of 791 voids. In 5% of hops the motion across the top is chiefly the host's, so the barrier of the guest's own step may differ. In 15 cases, a search twice as hard from another seed moved 90 solution energies by a mean of 0.24 eV (31% of their mean size): 22 down and 14 up by over 0.1 eV, and at worst by 2.0. It moved 88 barriers by a mean of 0.29 eV (22% of their mean size): 22 down and 24 up by over 0.1 eV, and at worst by 2.5. It moved those 15 cases' mean barriers by a mean of 0.16 eV (12% of their mean size). Going from the one k-point to the mesh moved 1309 barriers of voids and vacancies by a mean of 0.05 eV (5% of their mean size), and a 3×3×3 mesh then moved 16 voids' barriers by a mean of 0.02 eV (1% of their mean size). VASP's r²SCAN, on the same structures, differed from 23 barriers by a mean of 0.005 eV (0.5% of their mean size). The test of a top's order left 13 voids' barriers unchanged, 12 of them in metallic glasses. Three more, in trial cells of nitrides, gave no comparison, as the repeat found a lower start. No larger cell was tried.", "the_host": {"cells": "3 periodic cells with no surface, chosen from four or five for a low energy and no strong Bragg peak, though so small a cell can be partly ordered or demixed. Learned potentials quenched them from the melt (NEP89, under 1 GPa, at about 2 and 10 K/ps). The learned PET-MAD-S 1.6 annealed each briefly and kept whichever of 580 or more local disturbances, swaps of unlike atoms among them, lowered it, and r²SCAN relaxed it to about zero stress. Such a glass can still settle further, and a deposited film can be more porous, less pure or crystalline.", "atoms_in_a_cell": {"Si": 72, "W": 36}, "in_r²SCAN_without_spin": {"density_g_cm3": 9.02, "one_cell's_rough_bulk_modulus_GPa": 180, "states_at_the_Fermi_level_per_eV_and_atom": 0.32, "mean_Bader_charges_e": {"Si": -0.1, "W": 0.2}}}, "over_the_voids": {"solution_energy_eV": {"count": 6, "mean": {"r²SCAN": -1.42, "PBEsol": -1.47, "RPBE": -1.29}, "r²SCAN's_range": [-2.16], "r²SCAN's_standard_error": 0.24, "methods'_agreement_beyond_0.05_eV": {"on_each_member's_sign": {"agree": 6, "disagree": 0}, "on_each_pair's_order": {"agree": 14, "disagree": 1}}}, "barrier_eV": {"count": 6, "mean": {"r²SCAN": 1.69, "PBEsol": 1.7, "RPBE": 1.53}, "r²SCAN's_range": [2.17], "r²SCAN's_standard_error": 0.21, "methods'_agreement_beyond_0.05_eV": {"on_each_member's_sign": {"agree": 6, "disagree": 0}, "on_each_pair's_order": {"agree": 14, "disagree": 0, "too_close_to_tell": 1}}}, "top_over_the_element_eV": {"count": 6, "mean": {"r²SCAN": 0.27, "PBEsol": 0.23, "RPBE": 0.24}, "r²SCAN's_range": [-0.42], "r²SCAN's_standard_error": 0.16, "methods'_agreement_beyond_0.05_eV": {"on_each_member's_sign": {"agree": 6, "disagree": 0}, "on_each_pair's_order": {"agree": 13, "disagree": 1, "too_close_to_tell": 1}}}}, "voids": [{"cell": 1, "solution_energy_eV": {"r²SCAN": -1.59, "PBEsol": -1.35, "RPBE": -1.35}, "barrier_eV": {"r²SCAN": 2.17, "PBEsol": 2.1, "RPBE": 2.01}, "top_over_the_element_eV": {"PBEsol": 0.75, "RPBE": 0.66}, "end_over_start_eV": {"r²SCAN": 1.66, "PBEsol": 1.79, "RPBE": 1.64}, "log10_of_the_hop's_rate_per_s": {"100 °C": {"r²SCAN": -16.4, "PBEsol": -15.5, "RPBE": -14.2, "spread": 2.2}, "400 °C": {"r²SCAN": -3.1, "PBEsol": -2.6, "RPBE": -1.9, "spread": 1.2}}, "in_r²SCAN": {"start's_distance_from_the_void_Å": 0.5, "at_the_start": {"neighbours": {"Si": {"count": 9, "shortest_Å": 2.57, "mean_Å": 2.79}, "W": {"count": 6, "shortest_Å": 3.02, "mean_Å": 3.19}}, "charge_e": 1.53, "volume_Å³": 12.7, "moment_μB": 0.0, "atoms_near": "Si -0.75 -0.35 -2.44; Si 1.74 -1.16 1.52; Si -2.29 -1.13 0.72; Si 1.15 2.47 -0.29; Si 0.95 -2.60 -0.48; Si -0.03 1.89 2.19; Si -0.82 -0.48 2.74; Si 1.58 0.34 -2.45; Si -1.26 2.71 0.06; W 2.38 1.21 1.42; W -1.49 -2.42 -1.34; W -0.32 2.12 -2.31; W -2.46 1.18 1.64; W 3.02 -0.93 -0.78; W -0.27 -2.72 2.01"}, "host_atoms_displaced_over_1_Å_at_the_start": {"Si": 2}, "rise_in_the_cell's_pressure_on_insertion_GPa": 2.6, "estimated_change_at_a_relaxed_volume_eV": {"solution_energy": -0.18, "barrier": -0.06}, "at_the_top": {"neighbours": {"Si": {"count": 8, "shortest_Å": 2.58, "mean_Å": 2.9}, "W": {"count": 5, "shortest_Å": 2.7, "mean_Å": 3.25}}, "charge_e": 1.5, "volume_Å³": 13.9, "moment_μB": 0.0, "atoms_near": "Si 0.55 -1.29 -2.17; Si -1.23 -1.93 1.34; Si 1.95 1.84 -0.02; W -1.55 0.47 2.16; W 0.71 1.36 -2.47; Si -0.59 2.63 1.21; Si 0.90 1.18 2.57; Si -2.07 -1.30 -1.82; Si -1.94 1.08 -2.26; Si -3.16 -0.29 0.16; W -0.47 -3.07 -0.82; Si 2.67 -0.30 -1.97; Si 0.26 -1.19 3.16; Si 2.54 -1.78 1.82"}, "moving_most_across_the_top": "the guest", "at_the_end": {"neighbours": {"Si": {"count": 7, "shortest_Å": 2.63, "mean_Å": 2.73}, "W": {"count": 6, "shortest_Å": 2.76, "mean_Å": 3.18}}, "charge_e": 1.43, "volume_Å³": 13.1, "moment_μB": 0.0}, "jump_Å": 2.62, "neighbours_left_behind": 9, "other_atoms_that_moved_over_1_Å": [], "band": [[0.0, 0.0], [0.1, 0.15], [0.2, 0.69], [0.5, 1.28], [0.8, 1.79], [1.3, 2.21], [1.8, 2.03], [2.0, 1.89], [2.4, 1.73], [2.5, 1.67], [2.6, 1.64]], "other_bands'_tops_eV": ["2.21", "2.25", "2.46 (unfinished)", "2.58 (unfinished)", "2.63 (unfinished)", "3.71 (unfinished)"], "moved_with_spin": false, "rise_in_the_cell's_pressure_from_start_to_top_GPa": 0.39}}, {"cell": 1, "took_the_site_of_a_host_atom": "Si", "barrier_eV": {"PBEsol": 1.0, "RPBE": 0.78}, "end_over_start_eV": {"PBEsol": 0.14, "RPBE": 0.16}, "log10_of_the_hop's_rate_per_s": {"100 °C": {"r²SCAN": 0.9, "PBEsol": -0.6, "RPBE": 2.4, "spread": 3.0}, "400 °C": {"r²SCAN": 6.5, "PBEsol": 5.7, "RPBE": 7.3, "spread": 1.6}}, "host_settled_in_another_run_by_eV": {"r²SCAN": 0.3}, "in_r²SCAN": {"start's_distance_from_the_void_Å": 2.9, "at_the_start": {"neighbours": {"Si": {"count": 8, "shortest_Å": 2.54, "mean_Å": 2.84}, "W": {"count": 5, "shortest_Å": 2.86, "mean_Å": 3.16}}, "charge_e": 1.43, "volume_Å³": 13.8, "moment_μB": 0.0, "atoms_near": "Si 0.38 2.50 0.29; Si -0.46 -1.89 1.79; Si -0.54 -1.36 -2.26; Si 2.26 -0.38 -1.68; W 1.90 -1.94 0.87; Si -2.47 -1.32 -0.72; Si 2.78 0.39 0.72; Si -1.14 1.74 2.20; W 0.17 0.91 -2.97; W -2.66 -0.24 1.69; Si -1.85 2.22 -1.41; W -0.57 -3.15 -0.47; W 2.59 2.05 -1.02; Si 1.94 -0.13 2.97"}, "host_atoms_displaced_over_1_Å_at_the_start": {"Si": 3}, "rise_in_the_cell's_pressure_on_insertion_GPa": 2.18, "estimated_change_at_a_relaxed_volume_eV": {"solution_energy": -0.2, "barrier": -0.14}, "at_the_top": {"neighbours": {"Si": {"count": 7, "shortest_Å": 2.49, "mean_Å": 2.78}, "W": {"count": 5, "shortest_Å": 2.91, "mean_Å": 3.39}}, "charge_e": null, "moment_μB": 0.0, "atoms_near": "Si 0.12 2.05 -1.40; Si -0.53 -2.28 1.06; Si -1.56 1.69 1.54; Si 0.42 -1.59 -2.24; Si 2.76 0.16 -0.22; Si 1.95 -0.33 2.06; W 1.86 -2.24 0.05; W -2.81 -0.40 0.89; Si -2.45 -1.47 -1.50; Si -1.39 -0.46 3.02"}, "moving_most_across_the_top": "the guest", "at_the_end": {"neighbours": {"Si": {"count": 9, "shortest_Å": 2.47, "mean_Å": 2.83}, "W": {"count": 6, "shortest_Å": 3.01, "mean_Å": 3.28}}, "charge_e": 1.42, "volume_Å³": 13.1, "moment_μB": 0.0}, "jump_Å": 2.03, "neighbours_left_behind": 6, "other_atoms_that_moved_over_1_Å": ["Si 1.8", "Si 1.4", "Si 1.2", "Si 1.0"], "band": [[0.0, 0.0], [0.1, 0.21], [0.3, 0.41], [0.4, 0.29], [0.8], [1.5, 0.31], [1.7, 0.07], [1.9, 0.15], [2.0, 0.37], [2.0, 0.48], [2.0, 0.53]], "band's_warnings": ["neb_end_point"], "other_bands'_tops_eV": ["1.85", "2.22 (unfinished)", "2.24 (unfinished)"], "proposed_paths_that_gave_no_band": 1, "moved_with_spin": false, "rise_in_the_cell's_pressure_from_start_to_top_GPa": 0.79}}, {"cell": 2, "solution_energy_eV": {"r²SCAN": -1.74, "PBEsol": -1.89, "RPBE": -1.56}, "barrier_eV": {"r²SCAN": 2.09, "PBEsol": 2.1, "RPBE": 1.97}, "top_over_the_element_eV": {"r²SCAN": 0.35, "PBEsol": 0.2, "RPBE": 0.41}, "end_over_start_eV": {"r²SCAN": 1.9, "PBEsol": 1.9, "RPBE": 1.73}, "log10_of_the_hop's_rate_per_s": {"100 °C": {"r²SCAN": -15.3, "PBEsol": -15.4, "RPBE": -13.7, "spread": 1.7}, "400 °C": {"r²SCAN": -2.5, "PBEsol": -2.5, "RPBE": -1.6, "spread": 0.9}}, "host_settled_by_eV": {"r²SCAN": 0.26}, "in_r²SCAN": {"start's_distance_from_the_void_Å": 0.5, "at_the_start": {"neighbours": {"Si": {"count": 9, "shortest_Å": 2.69, "mean_Å": 2.86}, "W": {"count": 4, "shortest_Å": 2.98, "mean_Å": 3.09}}, "charge_e": 1.48, "volume_Å³": 13.5, "moment_μB": 0.0, "atoms_near": "Si -2.55 -0.54 0.66; Si 2.43 -1.16 0.25; Si 0.76 -0.26 -2.59; Si 0.83 -2.31 -1.21; Si -0.95 -1.84 1.91; Si 0.81 2.02 1.81; Si 0.92 2.22 -1.52; W -1.18 0.58 2.68; W 1.61 -0.63 2.54; W 2.79 1.42 0.27; Si -2.50 -0.93 -1.67; W -1.37 1.04 -2.68; Si -1.88 2.36 1.13"}, "host_atoms_displaced_over_1_Å_at_the_start": {}, "rise_in_the_cell's_pressure_on_insertion_GPa": 0.78, "estimated_change_at_a_relaxed_volume_eV": {"solution_energy": -0.05, "barrier": -0.06}, "at_the_top": {"neighbours": {"Si": {"count": 9, "shortest_Å": 2.64, "mean_Å": 2.89}, "W": {"count": 6, "shortest_Å": 3.12, "mean_Å": 3.4}}, "charge_e": 1.47, "volume_Å³": 14.1, "moment_μB": 0.0, "atoms_near": "Si 0.52 -2.30 -1.19; Si -0.38 -1.99 1.73; Si -1.11 -0.18 -2.43; Si 1.91 -0.59 1.81; Si -2.64 0.52 -0.48; Si 0.33 2.86 0.97; Si 2.77 -1.29 -0.61; W -1.96 1.88 1.54; W 0.45 1.83 -2.52; Si -1.18 2.84 -0.86; Si 2.49 0.57 -1.99; Si -1.94 -2.32 -1.40; W 0.86 1.52 2.87; W -1.74 -0.43 2.92"}, "moving_most_across_the_top": "Si, 2.7 Å from the guest", "at_the_end": {"neighbours": {"Si": {"count": 8, "shortest_Å": 2.59, "mean_Å": 2.77}, "W": {"count": 6, "shortest_Å": 3.15, "mean_Å": 3.32}}, "charge_e": 1.41, "volume_Å³": 13.5, "moment_μB": 0.0}, "jump_Å": 2.47, "neighbours_left_behind": 6, "other_atoms_that_moved_over_1_Å": ["Si 2.8", "Si 1.3", "Si 1.3", "Si 1.0"], "band": [[0.0, 0.0], [0.3, 0.32], [0.2, 0.63], [0.2, 0.86], [1.1, 1.59], [1.5, 1.77], [1.8, 1.84], [2.2, 2.23], [2.4, 2.09], [2.4, 1.94], [2.5, 2.01]], "band's_warnings": ["neb_end_point"], "other_bands'_tops_eV": ["2.30", "2.32", "2.59", "3.61 (unfinished)"], "moved_with_spin": false, "rise_in_the_cell's_pressure_from_start_to_top_GPa": 0.6}}, {"cell": 2, "doubts": ["Some of these results are doubtful; see the notes after them."], "solution_energy_eV": {"r²SCAN": -1.18, "PBEsol": -1.29, "RPBE": -1.07}, "barrier_eV": {"r²SCAN": 1.26, "PBEsol": 1.36, "RPBE": 1.18}, "top_over_the_element_eV": {"r²SCAN": 0.08, "PBEsol": 0.06, "RPBE": 0.11}, "end_over_start_eV": {"r²SCAN": 1.11, "PBEsol": 1.07, "RPBE": 0.94}, "log10_of_the_hop's_rate_per_s": {"100 °C": {"r²SCAN": -4.2, "PBEsol": -5.4, "RPBE": -3.1, "spread": 2.3}, "400 °C": {"r²SCAN": 3.7, "PBEsol": 3.0, "RPBE": 4.3, "spread": 1.3}}, "host_settled_by_eV": {"r²SCAN": 1.17}, "in_r²SCAN": {"start's_distance_from_the_void_Å": 0.2, "at_the_start": {"neighbours": {"Si": {"count": 9, "shortest_Å": 2.62, "mean_Å": 2.77}, "W": {"count": 7, "shortest_Å": 3.02, "mean_Å": 3.39}}, "charge_e": 1.46, "volume_Å³": 13.0, "moment_μB": 0.0, "atoms_near": "Si -1.13 0.22 2.35; Si 2.19 0.90 1.16; Si -0.09 0.80 -2.51; Si -1.38 -2.31 -0.24; Si 0.35 -1.74 2.07; Si -2.43 1.20 -0.84; Si 0.72 2.79 0.19; Si 2.56 -1.22 -0.69; Si 0.43 -2.05 -2.06; W 2.25 1.43 -1.41; W -3.11 -0.72 0.52; W -1.85 -0.99 -2.48; W 0.93 -3.24 0.14; W -0.79 3.00 -1.76"}, "host_atoms_displaced_over_1_Å_at_the_start": {"Si": 8, "W": 1}, "rise_in_the_cell's_pressure_on_insertion_GPa": 1.27, "estimated_change_at_a_relaxed_volume_eV": {"solution_energy": 0.03, "barrier": -0.04}, "at_the_top": {"neighbours": {"Si": {"count": 7, "shortest_Å": 2.62, "mean_Å": 2.84}, "W": {"count": 4, "shortest_Å": 2.83, "mean_Å": 3.16}}, "charge_e": 1.42, "volume_Å³": 14.6, "moment_μB": 0.0, "atoms_near": "Si 1.59 1.84 -1.00; Si -0.60 -1.55 2.06; Si 0.35 -0.74 -2.54; Si -2.27 -0.46 -1.43; Si 2.46 -0.87 0.88; W 0.98 0.68 2.56; W -0.93 1.48 -2.43; Si -1.46 0.91 2.73; Si -1.23 2.98 -0.51; W 2.87 -0.33 -1.56; W -2.69 -2.30 0.20"}, "moving_most_across_the_top": "the guest", "at_the_end": {"neighbours": {"Si": {"count": 8, "shortest_Å": 2.63, "mean_Å": 2.87}, "W": {"count": 6, "shortest_Å": 2.8, "mean_Å": 3.41}}, "charge_e": 1.45, "volume_Å³": 14.3, "moment_μB": 0.0}, "jump_Å": 2.29, "neighbours_left_behind": 7, "other_atoms_that_moved_over_1_Å": ["Si 1.2"], "band": [[0.0, 0.0], [0.2, 0.21], [0.6, 0.59], [1.0, 0.84], [1.4, 1.03], [1.7], [2.0, 1.06], [2.3, 1.0]], "other_bands'_tops_eV": ["1.13", "1.13", "1.19", "2.06 (unfinished)", "2.48 (unfinished)", "2.05 (unfinished)"], "moved_with_spin": false, "rise_in_the_cell's_pressure_from_start_to_top_GPa": 1.02}, "notes_on_the_results": {"doubts": ["The host settled by 1.2 eV around this guest, so its cell is no longer quite the one that other guests met."]}}, {"cell": 3, "solution_energy_eV": {"r²SCAN": -2.16, "PBEsol": -2.2, "RPBE": -2.03}, "barrier_eV": {"r²SCAN": 1.74, "PBEsol": 1.75, "RPBE": 1.5}, "top_over_the_element_eV": {"r²SCAN": -0.42, "RPBE": -0.53}, "end_over_start_eV": {"r²SCAN": 1.46, "PBEsol": 1.49, "RPBE": 1.29}, "log10_of_the_hop's_rate_per_s": {"100 °C": {"r²SCAN": -10.6, "PBEsol": -10.7, "RPBE": -7.3, "spread": 3.4}, "400 °C": {"r²SCAN": 0.1, "PBEsol": 0.1, "RPBE": 1.9, "spread": 1.8}}, "in_r²SCAN": {"start's_distance_from_the_void_Å": 1.1, "at_the_start": {"neighbours": {"Si": {"count": 9, "shortest_Å": 2.7, "mean_Å": 2.84}, "W": {"count": 5, "shortest_Å": 2.82, "mean_Å": 3.15}}, "charge_e": 1.43, "volume_Å³": 13.2, "moment_μB": 0.0, "atoms_near": "Si 2.06 -0.33 -1.71; Si 1.25 -1.30 2.05; Si -2.08 -1.57 0.83; Si -1.51 0.31 2.28; Si -2.04 1.72 -0.84; W -0.32 -0.06 -2.80; Si 0.58 -2.28 -1.63; Si 1.21 2.61 0.06; Si -2.59 -0.54 -1.21; W -0.05 -3.00 0.71; W 2.95 0.74 0.70; Si 0.40 2.31 -2.21; W 0.37 2.15 2.46; W 2.76 -2.04 -0.09"}, "host_atoms_displaced_over_1_Å_at_the_start": {"Si": 4, "W": 2}, "rise_in_the_cell's_pressure_on_insertion_GPa": 2.12, "estimated_change_at_a_relaxed_volume_eV": {"solution_energy": -0.13, "barrier": -0.19}, "at_the_top": {"neighbours": {"Si": {"count": 5, "shortest_Å": 2.64, "mean_Å": 2.74}, "W": {"count": 6, "shortest_Å": 2.94, "mean_Å": 3.11}}, "charge_e": 1.49, "volume_Å³": 13.9, "moment_μB": 0.0, "atoms_near": "Si -1.36 -1.80 1.36; Si 1.59 1.38 1.71; Si 0.83 0.50 -2.55; Si -2.42 1.22 0.32; Si -2.65 -0.92 -0.69; W 2.41 1.49 -0.80; W -0.88 -2.68 -0.87; W -0.42 2.81 0.83; W 2.04 -1.47 -1.60; W 2.90 -0.75 1.30; Si 1.61 -2.94 0.45; Si -0.06 -1.63 -3.04; Si 0.46 3.07 -1.57; W -0.98 -0.53 3.38"}, "moving_most_across_the_top": "Si, 2.7 Å from the guest", "at_the_end": {"neighbours": {"Si": {"count": 8, "shortest_Å": 2.58, "mean_Å": 2.94}, "W": {"count": 7, "shortest_Å": 2.88, "mean_Å": 3.14}}, "charge_e": 1.47, "volume_Å³": 13.4, "moment_μB": 0.0}, "jump_Å": 2.7, "neighbours_left_behind": 6, "other_atoms_that_moved_over_1_Å": ["Si 2.4", "Si 1.9", "Si 1.7", "W 1.4", "Si 1.0"], "band": [[0.0, 0.0], [0.2, 0.29], [0.3, 0.77], [0.3, 0.68], [0.4, 0.38], [0.4, 0.75], [0.7, 1.07], [1.4, 1.55], [1.9, 1.61], [2.4, 1.45], [2.7, 1.35]], "other_bands'_tops_eV": ["1.79", "2.48 (unfinished)", "2.74 (unfinished)", "2.96 (unfinished)", "3.19 (unfinished)", "3.31 (unfinished)"], "moved_with_spin": false, "rise_in_the_cell's_pressure_from_start_to_top_GPa": 1.26}}, {"cell": 3, "took_the_site_of_a_host_atom": "Si", "solution_energy_eV": {"r²SCAN": -1.4, "PBEsol": -1.44, "RPBE": -1.26}, "barrier_eV": {"r²SCAN": 1.98, "PBEsol": 1.88, "RPBE": 1.75}, "top_over_the_element_eV": {"RPBE": 0.5}, "end_over_start_eV": {"r²SCAN": 1.64, "PBEsol": 1.39, "RPBE": 1.37}, "log10_of_the_hop's_rate_per_s": {"100 °C": {"r²SCAN": -13.9, "PBEsol": -12.4, "RPBE": -10.8, "spread": 3.1}, "400 °C": {"r²SCAN": -1.7, "PBEsol": -0.9, "RPBE": 0.0, "spread": 1.7}}, "in_r²SCAN": {"start's_distance_from_the_void_Å": 2.5, "at_the_start": {"neighbours": {"Si": {"count": 11, "shortest_Å": 2.67, "mean_Å": 2.97}, "W": {"count": 6, "shortest_Å": 2.85, "mean_Å": 3.25}}, "charge_e": 1.45, "volume_Å³": 13.3, "moment_μB": 0.0, "atoms_near": "Si 1.04 -2.35 -0.75; Si 2.65 0.12 -0.54; Si 0.40 -0.72 -2.61; Si 0.26 2.66 -0.83; W -0.48 0.55 2.75; Si 2.00 0.58 1.99; W -2.83 -0.11 0.94; Si -1.24 -1.98 1.94; Si -1.78 -2.46 -0.47; Si 0.43 2.65 1.58; Si -2.61 1.43 -0.99; W -2.11 -0.71 -2.26; Si 1.03 -1.57 2.60; W 1.53 1.41 -2.45; Si -1.93 2.26 1.36; Si -1.02 1.68 -2.89"}, "host_atoms_displaced_over_1_Å_at_the_start": {"Si": 4}, "rise_in_the_cell's_pressure_on_insertion_GPa": 2.03, "estimated_change_at_a_relaxed_volume_eV": {"solution_energy": -0.12, "barrier": -0.04}, "at_the_top": {"neighbours": {"Si": {"count": 7, "shortest_Å": 2.55, "mean_Å": 2.79}, "W": {"count": 6, "shortest_Å": 2.8, "mean_Å": 3.09}}, "charge_e": null, "moment_μB": 0.0, "atoms_near": "Si 0.58 0.17 -2.48; Si -0.48 0.66 2.48; Si 1.55 -2.12 -0.08; Si 2.27 1.36 -0.05; Si -2.55 -1.05 -0.10; W -0.62 -2.36 -1.37; W 0.35 2.65 1.02; W -1.27 1.94 -1.68; W -1.35 -1.78 1.88; Si -1.92 -0.42 -2.49; Si 1.97 0.93 2.33; W 2.99 -0.48 -1.46; Si 1.01 2.90 -1.45; Si -2.21 2.70 0.66"}, "moving_most_across_the_top": "Si, 2.6 Å from the guest", "at_the_end": {"neighbours": {"Si": {"count": 8, "shortest_Å": 2.54, "mean_Å": 2.86}, "W": {"count": 6, "shortest_Å": 2.76, "mean_Å": 3.04}}, "charge_e": 1.34, "volume_Å³": 12.5, "moment_μB": 0.0}, "jump_Å": 2.6, "neighbours_left_behind": 8, "other_atoms_that_moved_over_1_Å": ["Si 2.5", "Si 1.7", "Si 1.3"], "band": [[0.0, 0.0], [0.0, 0.08], [0.1, 0.12], [0.0, 0.1], [0.6, 0.3], [1.3, 0.85], [1.9, 1.26], [2.3, 1.54], [2.5, 1.85], [2.6, 1.61], [2.6, 1.5]], "other_bands'_tops_eV": ["2.23", "2.76", "2.88", "3.31 (unfinished)"], "proposed_paths_that_gave_no_band": 1, "moved_with_spin": false, "rise_in_the_cell's_pressure_from_start_to_top_GPa": 0.35}}], "run_times": ["a search for paths on the learned potential PET-MAD-S 1.6 (109 atoms): 4,000 s on 16 vCPUs (AMD EPYC).", "r²SCAN relaxations and elastic bands in our DFT code, for a guest in a void, 25 runs (109 atoms): 15 to 101 s each on one H100.", "searches for saddles and their ends with a learned potential, and not DFT, 10 runs (109 atoms): 56 to 162 s each on one shared H100.", "a search for paths on the learned potential PET-MAD-S 1.6, 5 runs (109 atoms): 1,379 to 2,628 s each on 4 vCPUs (AMD EPYC, Intel Xeon).", "searches for lower electronic states, and single points in r²SCAN, PBEsol and RPBE, in our DFT code, 9 runs (108 to 109 atoms): 23 to 75 s each on one H100.", "r²SCAN relaxation of an element's crystal in our DFT code (2 atoms): 12 s on 8 vCPUs (AMD EPYC).", "PBEsol relaxation of an element's crystal in our DFT code (2 atoms): 8 s on 8 vCPUs (AMD EPYC).", "RPBE relaxation of an element's crystal in our DFT code (2 atoms): 9 s on 8 vCPUs (AMD EPYC).", "searches for lower electronic states, and single points in r²SCAN, PBEsol and RPBE, in our DFT code, 2 runs (108 atoms): 21 to 27 s each on one H200."]}